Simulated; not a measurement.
{"formula": "Zr3Cu2In3", "space_group": "P-62m", "property": "electric field gradients and quadrupole couplings", "method": {"name": "r²SCAN", "program": "dft", "known_error": "In our tests on 74 crystals, 83 quadrupole couplings of various elements lay typically 10% from the measured ones, and within 25% four times in five, though small ones can be far off."}, "notes": ["The gradients are for atoms at rest. Vzz is the tensor's principal value of largest size. A coupling is the size of eQVzz/h, for the isotope's tabulated quadrupole moment Q (Stone, IAEA, INDC(NDS)-0833, 2021).", "Spin–orbit coupling is left out, which can move the gradients at and beside In. In our tests it moved some heavy elements' by next to nothing, and Bi's in Bi₂Se₃ by over half."], "caution": "Some of these results are doubtful; see the notes after them.", "values": {"sites": {"Zr": {"Vzz_1e21_V_per_m2": 6.76, "asymmetry": 0.33, "isotope": "91Zr", "quadrupole_coupling_size_MHz": 28.8, "highest_NQR_line_MHz": 8.46}, "Cu": {"Vzz_1e21_V_per_m2": -2.62, "asymmetry": 0.0, "Vzz_axis": "along c", "isotope": "63Cu", "quadrupole_coupling_size_MHz": 13.9, "highest_NQR_line_MHz": 6.96}, "In": {"Vzz_1e21_V_per_m2": -9.16, "asymmetry": 0.03, "isotope": "115In", "quadrupole_coupling_size_MHz": 171, "highest_NQR_line_MHz": 28.5}}}, "structure": {"cell": {"a": 7.363, "c": 3.338}, "sites": [["Zr", "3f", 0.4125, 0, 0], ["Cu", "2d", "1/3", "2/3", 0.5], ["In", "3g", 0.7612, 0, 0.5]], "relaxed_in": "r²SCAN", "starting_structure": "a calculated one from the Alexandria database"}, "ground_state": {"method": "r²SCAN", "program": "dft", "energy_above_hull_meV_per_atom": 31, "magnetic_order": "none"}, "notes_on_the_results": {"notes": ["By Löwdin's projections, Cu's d orbitals hold 9.65 electrons, and dxy + dx²−y² − (dxz + dyz)/2 − dz² is −0.04, with z along the axis of Vzz. These counts move charge from anions to cations, so they compare only between sites with like neighbours, and to about 0.03 electron. A positive imbalance makes Vzz more positive, but uneven p orbitals, which aren't counted, often outweigh it.", "At Zr and In, a coarser mesh of k-points may change the gradient by up to a quarter, or by 0.04 × 10²¹ V/m² where it is small."]}, "run_times": {"this_property": ["r²SCAN single point with electric field gradients (8 atoms, 2,904 k-points): 23 s on 16 vCPUs (AMD EPYC).", "r²SCAN single point with electric field gradients (8 atoms, 1,539 k-points): 32 s on 4 vCPUs (AMD EPYC).", "r²SCAN single point (8 atoms, 735 k-points): 31 s on 4 vCPUs (AMD EPYC).", "Together these used 10 vCPU-minutes."]}}